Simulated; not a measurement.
{"formula": "Sc10PdAg3", "space_group": "P6_3/mmc", "property": "relaxed structure and formation energy", "method": {"name": "r²SCAN", "program": "dft", "known_error": "On alloys and other crystals with few anions or none in our tests, it missed measured formation enthalpies by 0.05 eV per atom and volumes by 1.5% on average. Its competing phases and elements may have used any of our builds. Put on one zero, their energies agreed within 0.13 meV per atom in nine of ten, but about one magnetic run in fifty ended in another state."}, "notes": ["A learned potential took the relaxation's first steps, and DFT finished it. No distortion of lower symmetry was looked for, except any that an order of spins or orbitals brings, so the crystal may be unstable against one.", "The hull is built from a list of measured and predicted phases of these elements, in the same method. Most of those were relaxed by a learned potential and then loosely by DFT, which in a few left the potential's cell as it was.", "In our tests the cohesive energies of 22 transition metals missed by 0.4 eV per atom on average, and a compound carries its elements' errors in proportion.", "The states at the Fermi level are averaged over about 0.1 eV.", "A label such as Sc1 counts that element's sites, in the structure's order.", "The formation energy is relative to hcp Sc (ferromagnetic in r²SCAN, unlike the real metal; the moments lower that metal by about 40 meV per Sc atom), fcc Pd (ferromagnetic in r²SCAN, unlike the real metal; the moments lower that metal by about 10 meV per Pd atom) and fcc Ag.", "Our list of phases has no other structure of this formula, so none was compared."], "values": {"formation_energy_eV_per_atom": -0.292, "energy_above_hull_meV_per_atom": 0, "cohesive_energy_eV_per_atom": 4.08, "band_gap_eV": 0.0, "states_at_fermi_level_per_eV_per_atom": 0.51, "unenhanced_sommerfeld_coefficient_mJ_per_K2_per_mol_of_atoms": 1.2, "density_g_per_cm3": 4.78, "volume_Å3_per_atom": 21.82, "magnetic_order": "none", "dimensions_of_bonding": 3, "is_polar": false, "nearest_neighbours_Å": {"Sc–Pd": 2.63, "Sc–Ag": 2.86}, "neighbours": {"Sc1": "6 Ag at 2.86 Å and 6 Sc at 3.19 Å [icosahedron]", "Sc2": "2 Ag at 2.90 Å (171° apart), 1 Pd at 3.21 Å and 10 Sc (2 at 3.29, 4 at 3.30 and 4 at 3.36 Å)", "Sc3": "1 Pd at 2.63 Å, 3 Ag (1 at 3.08 and 2 at 3.25 Å) and 10 Sc at 3.19 to 3.49 Å", "Pd": "9 Sc (6 at 2.63 and 3 at 3.21 Å)", "Ag": "10 Sc at 2.86 to 3.25 Å and 2 Ag at 3.07 Å [icosahedron]"}, "lowest_mixture_of_other_formulas": [{"formula": "Sc2Ag", "space_group": "Fd-3m", "share_of_atoms": 0.429, "formation_energy_eV_per_atom": -0.195, "structure_is_from": "Alexandria"}, {"formula": "Sc4PdAg", "space_group": "F-43m", "share_of_atoms": 0.429, "formation_energy_eV_per_atom": -0.436, "structure_is_from": "Alexandria"}, {"formula": "Sc", "share_of_atoms": 0.143}], "energy_above_that_mixture_meV_per_atom": -22}, "structure": {"cell": {"a": 8.855, "c": 8.998}, "sites": [["Sc", "2a", 0, 0, 0], ["Sc", "6h", 0.5428, 0.0856, 0.25], ["Sc", "12k", 0.2056, 0.4112, 0.0558], ["Pd", "2c", "1/3", "2/3", 0.25], ["Ag", "6h", 0.8844, 0.7688, 0.25]], "relaxed_in": "r²SCAN", "before_relaxation": {"source": "a guess, made by putting other elements into another crystal's structure, and relaxing or resizing it with learned potentials", "space_group": "P6_3/mmc", "cell": {"a": 8.773, "c": 9.228}, "sites": [["Sc", "2a", 0, 0, 0], ["Sc", "6h", 0.543, 0.086, 0.25], ["Sc", "12k", 0.2065, 0.413, 0.0538], ["Pd", "2c", "1/3", "2/3", 0.25], ["Ag", "6h", 0.8858, 0.7716, 0.25]]}}, "notes_on_the_results": {"notes": ["The relaxed crystal is itself among the listed phases, one built by analogy with a form of Y₁₀PdCd₃.", "No lower state came from starting with parallel or opposed spins."]}, "run_times": {"relaxation_and_ground_state": ["The learned potential PET-MAD, first guess at the structure, which DFT may not use (28 atoms): 15 s on 4 vCPUs (AMD EPYC).", "r²SCAN single point, 2 runs (28 atoms): 25 s (4×4×4 k-mesh, light settings) and 46 s (3×3×3 k-mesh, spin-polarised) on 4 vCPUs (Intel Xeon).", "r²SCAN single point, 11 runs: from 22 s (28 atoms, 4×4×4 k-mesh, spin-polarised, light settings) to 2.4 min (56 atoms, 32 k-points, spin-polarised, light settings) on 16 vCPUs (Intel Xeon), summing to 10 min.", "r²SCAN relaxation (28 atoms, 100 k-points, 5 steps): 54 s on 16 vCPUs (Intel Xeon).", "r²SCAN single point with band energies (28 atoms, 5×5×5 k-mesh, bands at 58 k-points): 53 s on 16 vCPUs (Intel Xeon).", "Together these used 3.3 vCPU-hours."]}}